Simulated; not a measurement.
{"formula": "Ba2GdPaO6", "space_group": "C2/m", "property": "relaxed structure and formation energy", "method": {"name": "r²SCAN", "program": "dft", "known_error": "On compounds of Pa to Cm in our tests, with or without rVV10, it missed over 50 measured formation enthalpies by 0.07 to 0.08 eV per atom and 147 volumes by 2.2% on average. Its competing phases and elements may have used any of our builds. Put on one zero, their energies agreed within 0.13 meV per atom in nine of ten, but about one magnetic run in fifty ended in another state."}, "notes": ["A learned potential took the relaxation's first steps, and DFT finished it. No distortion of lower symmetry was looked for, except any that an order of spins or orbitals brings, so the crystal may be unstable against one.", "The values with spin–orbit coupling rest on a further run, with no atom moved and the spins started along c. All the others leave it out. With Pa to Cm we haven't tested the coupling's effect on the formation energy against measurement, and it can differ much between functionals and between programs.", "The hull is built from a list of measured and predicted phases of these elements, in the same method. Most of those were relaxed by a learned potential and then loosely by DFT, which in a few left the potential's cell as it was.", "In our tests the cohesive energies of Th to Cm missed by up to 1 eV per atom.", "A label such as O1 counts that element's sites, in the structure's order.", "Few compounds of Pa have been made, so a missing competing phase is likelier than usual.", "Protactinium has no stable isotope, so this crystal is radioactive.", "The gap in r²SCAN is typically 20 to 30% too narrow, by our tests.", "With spin–orbit coupling a gap in r²SCAN is usually too narrow, so it needn't be nearer the real one than the gap without.", "r²SCAN can choose the wrong magnetic order, or give one to a crystal that really has none."], "caution": "Some of these results are doubtful; see the notes after them.", "structure": {"cell": {"a": 10.756, "b": 6.213, "c": 6.263, "beta": 125.56}, "sites": [["Ba", "4i", 0.25, 0, 0.7404], ["Gd", "2a", 0, 0, 0], ["Pa", "2d", 0, 0.5, 0.5], ["O", "4i", 0.2576, 0, 0.1749], ["O", "8j", 0.0462, 0.256, 0.3033]], "relaxed_in": "r²SCAN", "before_relaxation": {"source": "a guess, made by putting other elements into another crystal's structure, and relaxing or resizing it with learned potentials", "space_group": "C2/m", "cell": {"a": 10.749, "b": 6.215, "c": 6.246, "beta": 125.43}, "sites": [["Ba", "4i", 0.2498, 0, 0.7402], ["Gd", "2a", 0, 0, 0], ["Pa", "2d", 0, 0.5, 0.5], ["O", "4i", 0.2574, 0, 0.1749], ["O", "8j", 0.046, 0.2558, 0.303]]}}, "values": {"formation_energy_eV_per_atom": -3.6, "energy_above_hull_meV_per_atom": 0, "cohesive_energy_eV_per_atom": 6.75, "band_gap_eV": 3.62, "gap_is_direct": false, "least_direct_gap_eV": 3.65, "density_g_per_cm3": 7.4, "volume_Å3_per_atom": 17.02, "magnetic_order": "ferromagnetic", "kind_of_order_is_decided_in_this_method": false, "net_moment_μB_per_formula_unit": 7.0, "formation_energy_with_spin_orbit_eV_per_atom": -3.612, "band_gap_with_spin_orbit_eV": 3.42, "dimensions_of_bonding": 3, "is_polar": false, "nearest_neighbours_Å": {"Pa–O": 2.18, "Gd–O": 2.3, "Ba–O": 2.67}, "neighbours": {"Ba": "11 O (5 at 2.67 to 2.81 and 6 at 3.16 to 3.44 Å) [1 more O at 3.59 Å]", "Gd": "6 O (4 at 2.30 and 2 at 2.31 Å) [GdO₆ octahedron]", "Pa": "6 O (2 at 2.18 and 4 at 2.19 Å) [PaO₆ octahedron]", "O1": "1 Pa at 2.18 Å, 1 Gd at 2.31 Å and 3 Ba (1 at 2.67 and 2 at 3.16 Å)", "O2": "1 Pa at 2.19 Å, 1 Gd at 2.30 Å and 4 Ba (2 at 2.80 to 2.81 and 2 at 3.43 to 3.44 Å)"}, "shortest_distances_of_other_pairs_Å": {"Ba–Pa": 3.77, "Ba–Gd": 3.77}, "lowest_mixture_of_other_formulas": [{"formula": "Ba4Pa2O9", "space_group": "P2_1/c", "share_of_atoms": 0.75, "formation_energy_eV_per_atom": -3.489, "structure_is_by_analogy": true}, {"formula": "Gd2O3", "space_group": "Ia-3", "share_of_atoms": 0.25, "formation_energy_eV_per_atom": -3.722, "structure_is_from": "the Materials Project"}], "energy_above_that_mixture_meV_per_atom": -53}, "notes_on_the_results": {"notes": ["Another state ties with parallel spins, which are shown by convention.", "The lowest orders that were compared lie within 1 meV per magnetic atom of each other, so in this method the crystal would order only below about 10 K, if at all, unless other pairs of spins couple more strongly.", "Through its 11 O, Ba shares faces with 4 Ba, 3 Gd and 3 Pa, edges with 2 Ba, 1 Gd and 1 Pa, and corners with 10 Ba. Through its 6 O, Gd shares faces with 6 Ba, edges with 2 Ba, and corners with 6 Pa. Through its 6 O, Pa shares faces with 6 Ba, edges with 2 Ba, and corners with 6 Gd.", "The formation energy is relative to bcc Ba, ferromagnetic hcp Gd, tetragonal Pa and O₂ molecules.", "Learned potentials relaxed some other structures of this formula and put them higher, and DFT didn't calculate them, so one may still be lower. The nearest is in space group Fm-3m, and is estimated to lie about 45 meV per atom higher.", "The relaxed crystal is itself among the listed phases, one built by analogy with a form of Ba₂NdTaO₆.", "The magnetic order is undecided, since the lowest states are too close to rank with confidence.", "The gap depends on the order: in r²SCAN and on the same k-points, another state, with opposed spins and no net moment, has a gap that is 0.07 eV wider.", "The band gap is indirect, from the zone-boundary point k = (1, 0, 0) to the zone-boundary point k = (1, 0, −0.5). Both edges of the gap belong to the majority spin. The least direct gap within one spin lies at the zone-boundary point k = (1, 0, 0). Here k is in the reciprocal axes of the conventional cell."]}, "run_times": {"relaxation_and_ground_state": ["The learned potential PET-OMat, first guess at the structure, which DFT may not use (10 atoms): 6 s on 4 vCPUs (Intel Xeon).", "r²SCAN single point, 8 runs (spin-polarised): from 13 s (10 atoms, 72 k-points, light settings) to 44 s (20 atoms, 30 k-points, light settings) on 4 vCPUs (Intel Xeon), summing to 3.5 min.", "r²SCAN single point, 4 runs (spin-polarised): from 14 s (20 atoms, 32 k-points, light settings) to 24 s (20 atoms, 108 k-points) on 16 vCPUs (Intel Xeon), summing to 82 s.", "r²SCAN relaxation (10 atoms, 60 k-points, spin-polarised, 5 steps): 11 s on 16 vCPUs (Intel Xeon).", "r²SCAN single point with band energies, 2 runs (10 atoms, 6×6×6 k-mesh, spin-polarised): 11 s (bands at 56 k-points) and 32 s (bands at 116 k-points) on 16 vCPUs.", "r²SCAN single point with band energies (10 atoms, 48 k-points, bands at 11 k-points, spin-polarised): 30 s on 4 vCPUs (Intel Xeon).", "r²SCAN+SOC single point with band energies, 2 runs (10 atoms, 48 k-points): 14 s (bands at 11 k-points) and 20 s (with a search for the band edges over many further k-points) on 16 vCPUs (Intel Xeon).", "Together these used 62 vCPU-minutes."]}}